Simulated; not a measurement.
{"formula": "RbLaBe2F8", "space_group": "R-3", "property": "spin–orbit splittings at the band edges", "method": {"name": "r²SCAN with spin–orbit coupling", "program": "dft", "known_error": "In our tests on 11 semiconductors with no atom heavier than tellurium, r²SCAN's split-off energies were typically 5% under the measured ones (in Carrier and Wei, arXiv:cond-mat/0403409), while its gaps are usually too narrow, and its spin splittings have had only one test against measurement (Sakano et al., arXiv:1205.3005)."}, "notes": ["The bands, and so the gap, were made self-consistent with spin–orbit coupling, with no atom moved.", "The crystal has an inversion, which with time reversal keeps every level twofold, so no band's spins are split.", "Coordinates of k are in the reciprocal axes of the conventional cell.", "The remaining notes are on the crystal's structure and ground state.", "The gap of a halide in r²SCAN is typically 25 to 35% too narrow, by our tests."], "caution": "The crystal's structure or ground state is in some doubt; see the notes after the results.", "structure": {"cell": {"a": 5.149, "c": 22.693}, "sites": [["Rb", "3a", 0, 0, 0], ["La", "3b", 0, 0, 0.5], ["Be", "6c", 0, 0, 0.2542], ["F", "6c", 0, 0, 0.3192], ["F", "18f", 0.0174, 0.2899, 0.7735]], "relaxed_in": "r²SCAN", "starting_structure": "a calculated one from the Alexandria database"}, "values": {"r²SCAN_gap_without_the_coupling_eV": 6.07, "r²SCAN_gap_with_the_coupling_eV": 5.98, "valence_top_at": "Γ", "conduction_bottom_at": "near k = (0.33, 0.33, 0)", "valence_spin_splitting_meV": 0, "valence_spin_splitting_coefficient_α_eV_Å": 0, "conduction_spin_splitting_meV": 0, "conduction_spin_splitting_coefficient_α_eV_Å": 0}, "ground_state": {"method": "r²SCAN", "program": "dft", "energy_above_hull_meV_per_atom": 69, "magnetic_order": "none"}, "notes_on_the_results": {"notes": ["Without the coupling, neither edge is a threefold level that lies clear of the other bands, so no split-off energy is given.", "The remaining notes are on the crystal's structure and ground state.", "Started from a learned potential's guess instead, DFT relaxes the crystal into another form, with space group R-3 and 14.30 Å³ per atom, which is 29 meV per atom lower, and which the energy above the hull doesn't count."]}, "run_times": {"this_property": ["r²SCAN+SOC single point with band energies (12 atoms, 49 k-points, with a search for the band edges over many further k-points): 11 s on 16 vCPUs (Intel Xeon)."]}}